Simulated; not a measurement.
{"material": "amorphous Si₇₉Mg₂₁ oxynitride with 47% N", "family": "silicate glasses and oxynitrides", "design": {"base": "Si", "second": "Mg", "second_percent": 21, "third": null, "third_percent": 0, "fourth": null, "fourth_percent": 0, "nitrogen": 47}, "nominal_atomic_percent": {"Mg": 8.57, "N": 27.81, "O": 31.36, "Si": 32.25}, "method": "One cell of this glass, which learned potentials quenched from the melt and DFT then relaxed. One cell's values scatter about the glass's. Springs kept the hot anions from pairing. So fast a quench leaves more disorder than a real glass has, and the composition may really crystallise or unmix. VASP then calculated the cells in r²SCAN+rVV10 at one k-point, without spin. A cell counts as relaxed if no force is over 0.15 eV/Å. A learned potential proposes how the ions follow a strain or a field, and directions in which it slides are pinned. That can leave one cell's modulus a fifth too high. The moduli are Voigt's averages, an upper bound. Neighbours are counted within 1.32 times the cation's usual distance to its three nearest anions, and their means are over the cations. The mean bond length averages each kind of bond's median. The formation energy is from the elements' crystals and molecules, whose runs had their own cutoff and k-meshes, with no correction. The electrons' responses are plain r²SCAN's. The spectrum is of independent electrons on a finer mesh, with the empty bands raised by HSE06's shift. Tauc's line is fitted where α is 30,000 to 200,000 per cm, and no gap is given where it ends well below the cells' lowest transitions. The index is at 633 nm, from ε∞ in a finite field, with that spectrum's dispersion.", "check_against_measurements": {"summary": "Against measurements on dense films and bulk glasses of oxides and oxynitrides, this method's mean error, and its root-mean-square error in a change, were: density 1% low and 5% (45 cases); Young's modulus 18% low and 21% (29 cases); index 1% high and 3% (34 cases); dielectric constant κ 3% low and 37% (76 cases); Tauc gap 13% low and 23% (31 cases, and 1 with no value). Over amorphous materials of all sorts, they were 1% high and 2% for 50 bond lengths, and 1% high and 13% for 53 coordination numbers. No formation energy or thermal conductivity was compared.", "properties": {"density": {"bar": "met", "least_change_taken_as_resolved": "12%"}, "Young's modulus": {"bar": "missed, with an error in a change of 21% (23% among films), against a bar of 11% and 64% for predicting no change", "least_change_taken_as_resolved": "26%"}, "refractive index": {"bar": "missed, with an error in a change of 4.1% among films, against a bar of 3.5% and 19% for predicting no change", "least_change_taken_as_resolved": "7%"}, "dielectric constant κ": {"bar": "missed, with an error in a change of 37% (45% among films), against a bar of 15% and 90% for predicting no change", "least_change_taken_as_resolved": "45%"}, "Tauc gap": {"bar": "missed, with an error in a change of 23%, against a bar of 9% and 39% for predicting no change", "least_change_taken_as_resolved": "26%"}, "mean bond length": {"bar": "missed, with an error in a change of 2.7% among films, against a bar of 2% and 22% for predicting no change", "least_change_taken_as_resolved": "4%"}, "mean coordination number": {"bar": "missed, with an error in a change of 13% (15% among films), against a bar of 10% and 69% for predicting no change", "least_change_taken_as_resolved": "17%"}}}, "atoms_in_the_cell": {"Mg": 9, "N": 28, "O": 31, "Si": 32}, "density_g_per_cm3": 2.815, "youngs_modulus_gpa": 127.184, "mean_coordination": 4.244, "mean_bond_length_angstrom": 1.81, "formation_energy_ev_per_atom": -2.0, "static_dielectric_constant": 8.009, "refractive_index": 1.775, "tauc_gap_ev": 5.017, "bulk_modulus_gpa": 85.476, "shear_modulus_gpa": 50.792, "electronic_dielectric_constant": 3.084, "hse06_gap_between_levels_at_gamma_ev": 4.201, "failures": [], "structure_from_the_learned_potential": {"cubic_cell_side_angstrom": 10.601, "positions_angstrom": {"Mg": [[6.224, 6.999, 3.357], [9.303, 9.73, 6.262], [6.634, 0.514, 9.144], [2.523, 7.066, 8.85], [1.941, 7.304, 6.279], [9.844, 8.132, 9.966], [5.855, 7.87, 10.538], [10.05, 1.741, 3.73], [2.046, 1.853, 6.518]], "N": [[4.116, 1.615, 6.498], [6.776, 5.074, 2.71], [8.097, 7.324, 9.095], [7.112, 4.95, 10.392], [3.123, 3.474, 8.043], [8.956, 3.725, 1.376], [6.034, 3.28, 8.211], [0.95, 0.014, 6.425], [2.273, 2.263, 10.415], [4.609, 3.793, 0.123], [8.372, 7.332, 3.836], [1.497, 3.653, 5.864], [4.186, 6.982, 3.834], [2.147, 4.993, 10.034], [4.575, 1.426, 9.312], [0.617, 2.37, 2.077], [5.295, 10.022, 7.883], [8.563, 2.981, 7.083], [10.147, 3.869, 3.884], [9.252, 1.985, 9.689], [8.41, 0.249, 7.69], [4.311, 9.454, 10.471], [8.122, 10.109, 10.241], [9.589, 9.052, 1.766], [7.48, 5.466, 7.517], [4.327, 1.19, 1.451], [6.802, 2.204, 0.377], [1.783, 10.448, 1.2]], "O": [[8.842, 6.352, 1.269], [10.456, 8.611, 5.049], [1.989, 5.495, 4.077], [8.756, 7.763, 6.458], [10.551, 6.081, 5.402], [1.06, 8.25, 7.829], [6.571, 3.937, 5.339], [9.457, 4.709, 9.114], [7.008, 8.041, 1.669], [0.56, 5.212, 1.696], [6.659, 1.186, 6.016], [0.97, 7.304, 10.536], [6.261, 2.374, 3.133], [4.467, 4.211, 3.667], [1.592, 8.148, 2.6], [1.896, 5.811, 7.475], [0.02, 10.139, 9.125], [2.401, 8.78, 4.862], [9.081, 0.866, 5.19], [4.995, 9.637, 5.489], [3.61, 7.929, 7.267], [3.058, 6.071, 1.356], [3.836, 5.185, 5.919], [3.879, 9.35, 2.615], [6.24, 7.712, 6.802], [6.796, 0.009, 2.011], [8.994, 1.078, 1.676], [0.69, 10.463, 3.593], [4.51, 6.489, 9.848], [0.611, 3.028, 8.408], [2.543, 10.438, 8.556]], "Si": [[8.548, 2.297, 0.625], [6.024, 1.447, 1.829], [7.837, 5.017, 1.423], [4.083, 10.371, 9.068], [6.168, 3.591, 10.002], [7.595, 7.15, 7.443], [8.261, 10.229, 1.303], [3.772, 5.311, 0.059], [1.438, 1.503, 1.034], [1.512, 5.992, 0.702], [3.092, 8.174, 3.425], [8.531, 7.657, 2.209], [6.081, 3.911, 3.717], [10.437, 3.875, 2.25], [1.185, 9.832, 7.943], [4.499, 2.49, 7.893], [8.079, 5.608, 9.145], [0.691, 4.654, 4.793], [8.222, 1.401, 6.456], [3.952, 2.205, 0.117], [2.59, 4.552, 6.784], [1.927, 3.513, 9.258], [0.704, 9.464, 2.198], [3.613, 10.169, 1.246], [4.945, 8.653, 6.844], [5.26, 0.429, 6.325], [1.063, 9.715, 5.013], [9.485, 7.243, 5.043], [9.592, 3.208, 8.496], [9.169, 0.319, 9.179], [7.089, 3.956, 6.899], [3.619, 5.446, 4.299]]}}, "structure_relaxed_by_dft": {"cubic_cell_side_angstrom": 10.577, "positions_angstrom": {"Mg": [[6.285, 6.991, 3.508], [9.297, 9.704, 6.271], [6.586, 0.532, 9.182], [2.394, 7.036, 8.812], [1.925, 7.264, 6.224], [9.796, 8.184, 10.005], [5.97, 7.915, 10.381], [9.935, 1.658, 3.632], [2.053, 1.835, 6.441]], "N": [[4.106, 1.596, 6.468], [6.745, 5.11, 2.738], [8.014, 7.324, 9.109], [7.087, 4.922, 10.393], [3.12, 3.478, 8.012], [8.883, 3.659, 1.412], [6.015, 3.268, 8.188], [0.96, 0.016, 6.418], [2.233, 2.304, 10.372], [4.591, 3.8, 0.11], [8.384, 7.349, 3.836], [1.543, 3.626, 5.796], [4.229, 6.986, 3.847], [2.179, 5.041, 9.973], [4.537, 1.422, 9.278], [0.536, 2.302, 2.019], [5.276, 9.983, 7.85], [8.54, 2.975, 7.085], [10.126, 3.84, 3.864], [9.238, 1.964, 9.701], [8.383, 0.247, 7.679], [4.387, 9.452, 10.467], [8.073, 10.058, 10.216], [9.704, 8.989, 1.717], [7.454, 5.456, 7.519], [4.265, 1.245, 1.447], [6.758, 2.18, 0.363], [1.831, 10.423, 1.172]], "O": [[8.782, 6.318, 1.289], [10.465, 8.572, 5.062], [1.98, 5.553, 4.096], [8.736, 7.744, 6.468], [10.505, 6.031, 5.413], [1.023, 8.216, 7.765], [6.545, 3.952, 5.335], [9.419, 4.705, 9.13], [7.292, 8.352, 1.589], [0.554, 5.153, 1.644], [6.648, 1.179, 5.988], [0.958, 7.299, 10.506], [6.239, 2.407, 3.123], [4.425, 4.202, 3.653], [1.665, 8.117, 2.588], [1.86, 5.776, 7.422], [0.0, 10.087, 9.108], [2.421, 8.766, 4.857], [9.067, 0.845, 5.18], [4.988, 9.602, 5.457], [3.581, 7.89, 7.252], [3.057, 6.068, 1.363], [3.848, 5.2, 5.908], [3.914, 9.374, 2.636], [6.22, 7.677, 6.733], [6.622, 0.029, 2.014], [8.845, 0.955, 1.727], [0.715, 10.428, 3.574], [4.603, 6.502, 9.865], [0.597, 3.064, 8.371], [2.531, 10.341, 8.591]], "Si": [[8.503, 2.204, 0.671], [5.954, 1.488, 1.819], [7.796, 4.975, 1.445], [4.083, 10.329, 9.057], [6.148, 3.573, 9.973], [7.557, 7.136, 7.442], [8.056, 10.017, 1.334], [3.803, 5.341, 0.055], [1.417, 1.484, 0.986], [1.516, 5.982, 0.694], [3.142, 8.18, 3.425], [8.685, 7.653, 2.224], [6.043, 3.925, 3.721], [10.39, 3.829, 2.228], [1.174, 9.795, 7.929], [4.479, 2.479, 7.859], [8.041, 5.599, 9.158], [0.69, 4.625, 4.768], [8.207, 1.394, 6.446], [3.906, 2.229, 0.095], [2.598, 4.534, 6.742], [1.916, 3.549, 9.213], [0.773, 9.43, 2.164], [3.653, 10.168, 1.249], [4.915, 8.615, 6.817], [5.253, 0.418, 6.299], [1.078, 9.699, 4.999], [9.48, 7.221, 5.065], [9.556, 3.199, 8.508], [9.12, 0.306, 9.178], [7.07, 3.945, 6.896], [3.618, 5.462, 4.29]]}}, "run_times": ["melt and quench on the learned potential PET-MAD-S 1.6 (with VASP's single points, to correct its pressure), 6 runs (100 to 103 atoms): 6,706 to 8,134 s each on 4 vCPUs (AMD EPYC).", "r²SCAN+rVV10 relaxation in VASP, 6 runs (100 to 103 atoms): 163 to 533 s each on 16 vCPUs (AMD EPYC, Intel Xeon).", "r²SCAN response to a field in VASP, 4 runs (100 to 101 atoms): 444 to 1,117 s each on 16 vCPUs (AMD EPYC, Intel Xeon).", "r²SCAN+rVV10 force constants in VASP, 4 runs (100 to 101 atoms): 375 to 591 s each on 16 vCPUs (AMD EPYC, Intel Xeon).", "r²SCAN+rVV10 elastic constants in VASP, 6 runs (100 to 103 atoms): 664 to 1,232 s each on 16 vCPUs (AMD EPYC).", "HSE06 levels in VASP, 4 runs (100 to 101 atoms): 73 to 188 s each on 16 vCPUs (AMD EPYC, Intel Xeon).", "r²SCAN optical spectrum in VASP, 4 runs (100 to 101 atoms): 507 to 1,171 s each on 16 vCPUs (AMD EPYC, Intel Xeon)."]}